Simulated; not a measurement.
{"formula": "TiNBr", "space_group": "Pmmn", "property": "point defect", "of": {"defect": "N on Br's site"}, "method": {"name": "DD-RSH-CAM supercell at one k-point, with the atoms held where r²SCAN+rVV10 left them after a search in PBEsol, and corrected for its size", "program": "VASP 6.6.1, with our DFT code for the band gap and the permittivities, and pydefect 0.10.1 for the correction"}, "notes": ["Charges from +4 to −2 were calculated, in a supercell of 48 atoms whose images lie 10.3 Å apart. There, at one mean-value k-point, away from Γ, VASP relaxed 25 defect structures with PBEsol, and then, with r²SCAN+rVV10, the best at each charge that the defect held. A relaxation stops, often at its first step in the second functional, once it is predicted to gain under 4 meV more in the first or 8 meV in the second, and that gain is counted. One that runs out of steps may have up to 50 meV left. The size correction (after Kumagai and Oba) uses a static permittivity of 5 to 78 by axis.", "VASP then ran DD-RSH-CAM on six of the defect's structures and on the perfect cell, with the atoms held. Those are the states that were stable in r²SCAN or might become so, and the hybrid hasn't tested any other charge. The valence-band top is the perfect cell's highest level, moved by r²SCAN's step from its k-point to the true top, and the gap of 2.2 eV is DD-RSH-CAM's by our DFT code. DD-RSH-CAM's share of exact exchange falls from 100% at short range to 13% at long range, which is the inverse of the crystal's electronic permittivity, and is half way between at 0.4 Å. Where a band edge is made of d levels whose shell isn't full, DD-RSH-CAM's gap can be far too wide: by 1 to 3 eV in the monoxides from MnO to NiO (Liu et al., 2020, J. Phys.: Condens. Matter 32, 015502). In our tests it is 0.7 eV too wide in TiO₂, whose shell is empty, and in LiCoO₂, whose cobalt has no moment, it is 6.5 eV where HSE06 gives 4.2."], "caution": "Some of these results are doubtful; see the notes after them.", "values": {"host_band_gap_eV": 2.19, "stable_charges": null, "transition_levels": [{"charges": "+4/-2", "above_valence_band_eV": null, "below_conduction_band_eV": null}]}, "structure": {"origin_choice": 2, "cell": {"a": 3.354, "b": 3.913, "c": 8.333}, "sites": [["Ti", "2a", 0.25, 0.25, 0.0903], ["N", "2b", 0.25, 0.75, 0.041], ["Br", "2b", 0.25, 0.75, 0.6718]], "relaxed_in": "r²SCAN+rVV10", "starting_structure": "a measured one from the Crystallography Open Database"}, "ground_state": {"method": "r²SCAN+rVV10", "program": "our DFT code", "energy_above_hull_meV_per_atom": 0, "magnetic_order": "none"}, "notes_on_the_results": {"notes": ["As the Fermi level rises through the gap, the defect's charge seems to go from +4 to −2. (+4/−2) isn't settled: at a charge of −1, its hole might trap itself in so polar a crystal, and no distortion that would trap it was calculated. Whatever that state's energy, the charges 0 and −2 cross 1.28 eV above the valence-band top and 0.91 eV below the conduction-band bottom. The charge of +4 may not be stable at all, since the state at a charge of −1 may lie lower.", "Counting from the valence-band top, the study from r²SCAN+rVV10's energies, in HSE06's gap of 1.6 eV, has (+4/−2) unsettled at 1.23 eV.", "At a charge of −2, it has 2 Ti at 1.81 Å and 1 N at 2.59 Å, where Br had 2 Ti at 2.60 Å and 1 N at 3.08 Å, and lies 0.7 Å off the site. At a charge of +4, it has 1 N at 1.12 Å, where Br had 2 Ti at 2.60 Å and 1 N at 3.08 Å (of which 2 Ti are now 3.41 Å away), and lies 0.9 Å off the site, and one N atom has moved 2.8 Å towards the defect's site.", "At a charge of +3, DD-RSH-CAM leaves a force of 2.6 eV/Å, net of any in the perfect cell, on an atom of a localised state that misses being stable by 0.36 eV, so that state might gain up to some tenths of an eV by relaxing.", "These further numbers aren't settled. By DD-RSH-CAM's own states, at +4, +3, +2, +1, 0 and −2, (+4/−2) lies 0.54 eV below the conduction-band bottom.", "No charge more positive than +4 was calculated, though it may reach one, so a level may be missing. Only the nearest neighbours are listed, so longer bonds may be left out.", "The remaining notes are on the crystal's structure and ground state.", "At its size, the gap in r²SCAN+rVV10 is typically 20 to 40% too narrow, by our tests, and can be under half the real one."], "on_the_method": {"known_error": "This sort of defect wasn't checked systematically, but donors' levels deeper than 0.1 eV were 0.4 eV from measured ones on average, and anion vacancies' 0.2 eV."}}, "run_times": {"this_property": ["Our DFT code, r²SCAN DFPT permittivity and Born charges with their ground state (6 atoms, 210 k-points, 1,666-point k-mesh for the density and further k-points of its own for the field's response): 2.7 min on 4 vCPUs (Intel Xeon 6975P-C).", "Our DFT code, RPA@r²SCAN dielectric matrix at one q-point with its ground state (6 atoms, 4 k-points, 982 empty bands, 150 eV screening cutoff): 10 s on 16 vCPUs (Intel Xeon).", "Our DFT code, DD-RSH-CAM single point (6 atoms, 128 k-points): 26 s on 16 vCPUs (Intel Xeon).", "Our DFT code, r²SCAN single point, 2 runs (6 atoms): 5 s (336 k-points) and 7 s (80 k-points) on 4 vCPUs.", "Our DFT code, r²SCAN single point with band energies, 2 runs (6 atoms, 210 k-points): 4 s (bands at 12 k-points) and 13 s (bands at 219 k-points) on 4 vCPUs.", "Our DFT code, HSE06 single point (6 atoms, 128 k-points): 12 s on 16 vCPUs (Intel Xeon).", "Our DFT code, r²SCAN single point with band energies (6 atoms, 216 k-points, bands at 4 k-points): 7 s on 4 vCPUs (Intel Xeon).", "Our DFT code, r²SCAN DFPT Γ-point phonons, permittivity and Born charges with their ground state (6 atoms, 210 k-points, 1,666-point k-mesh for the density and further k-points of its own for the field's response): 2.3 min on 16 vCPUs (Intel Xeon).", "pydefect, finite-size charge corrections, 31 runs: 2 to 3 s each on 4 vCPUs (Intel Xeon), summing to 64 s.", "Its runs, timed or not, include those on the perfect crystal, and the semilocal search for the defect's structures."]}}